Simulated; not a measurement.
{"formula": "La3RuTl", "space_group": "P6_3/m", "property": "optical response and colour of a metal", "method": {"name": "r²SCAN", "program": "dft", "known_error": "In our tests on 21 metals, its reflectance near 633 nm missed the measured one by 4 percentage points in the median, but by 19 to 28 in copper, TiN and AuAl₂, and in an earlier test by 38 in VN."}, "notes": ["The spectrum is that of independent particles, without local fields or spin–orbit coupling. The free electrons' damping isn't calculated, but taken as 0.1 eV. The transitions between bands are smeared by 0.1 eV, and their lifetimes, which would smooth peaks and dips, are left out.", "A reflectance is a flat surface's at normal incidence, and the colour is that of its mirror reflection in daylight. They and ε are means over polarisations. The film is free-standing and has that mean ε, and the sunlight is AM1.5G. The sphere is far smaller than the wavelength, and a value for a range is a mean over photon energy. The dip is the lowest clear local minimum from 390 to 750 nm, and its place is only rough.", "r²SCAN misplaces the f levels of La, so the transitions from or to them are unreliable.", "The lowest plasmon is taken as the first energy at which ε₁ rises through zero with an ε₂ under 2, or under 5 if that zero is sharp. The strongest peak of energy loss can lie far higher. Over 8 eV ε₁ often grazes zero, so the plasmon can be many eV wide, and another zero could have counted. Its energy hasn't been tested against measurement."], "values": {"unscreened_plasma_energy_of_free_electrons_eV": 1.89, "least_unscreened_plasma_energy_over_polarisations_eV": 1.76, "polarisation_of_plasmon_and_onset": "along c", "lowest_plasmon_eV": 10.18, "interband_onset_eV": null, "reflectance_percent": {"450 nm": 48, "550 nm": 48, "633 nm": 57, "650 nm": 58}, "permittivity_at_633_nm": {"ε1": -3.8, "ε2": 17}, "dip_in_reflectance": {"wavelength_nm": 530, "reflectance_percent": 47}, "interband_ε2": {"0.5 eV": 68, "0.75 eV": 60, "1 eV": 47, "1.25 eV": 41, "1.5 eV": 30, "2 eV": 16, "3 eV": 17, "5 eV": 7.3}, "plasmonic_quality_−ε1/ε2_at_633_nm": 0.22, "colour_CIELAB": {"L*": 76, "a*": 5, "b*": 1, "C*": 5}, "sunlight_absorbed_by_an_opaque_piece_percent": 41, "daylight_through_a_10_nm_film_percent": 28, "width_of_hyperbolic_range_eV": 0.0, "absorption_of_a_small_sphere_in_water_um2_per_um3": {"400 to 700 nm": 15, "700 to 1350 nm": 4.3}, "mean_interband_ε2_from_800_to_2500_nm": 48}, "structure": {"cell": {"a": 7.675, "c": 5.951}, "sites": [["La", "6h", 0.3552, 0.1375, 0.25], ["Ru", "2b", 0, 0, 0], ["Tl", "2c", "1/3", "2/3", 0.25]], "relaxed_in": "r²SCAN", "starting_structure": "a calculated one from the Open Quantum Materials Database"}, "ground_state": {"method": "r²SCAN", "program": "dft", "energy_above_hull_meV_per_atom": 0, "magnetic_order": "none"}, "notes_on_the_results": {"notes": ["The free electrons' plasma energy is 1.89 eV (1.8 across c and 2.1 along c). The plasmon is given for light polarised along c, where the crystal conducts best. That polarisation's ε₁ first rises through zero at 0.19 eV, but with an ε₂ of 114 that is too damped to count as a plasmon. The lowest zero that is sharp, or has little loss, is the plasmon at 10.18 eV.", "For light polarised along c, the ε₂ of the transitions between bands is already over 1 at 0.3 eV, the lowest energy that is looked at, so no onset is given. A clear window, in which it stays under 1 just above the plasmon, is looked for only where the plasmon lies under 5 eV.", "At 633 nm, depending on the polarisation, it reflects 55% across c and 60% along c, a contrast of 5 points.", "The absorption of a small sphere of it in water has no strong, clear peak between 0.5 and 5 eV, but rises to 67 μm² per μm³ by 5 eV. The sphere's plasmon needs ε₁ near −3.5 and a small ε₂.", "From 0.96 eV to 1.34 eV, ε₁ is negative for one polarisation and positive for another, and that is the widest of several such stretches. But to count as hyperbolic it has to be larger in size than ε₂ in both, and no such range is 0.05 eV wide. Within that stretch it comes nearest at 1.22 eV, where ε is 4.5 + 41i across c and −4.6 + 44i along c."]}, "run_times": {"this_property": ["r²SCAN single point with independent-particle optics (10 atoms, 288 k-points, 227 bands, k·p interpolation between the k-points): 3.6 min on 4 vCPUs (Intel Xeon)."]}}